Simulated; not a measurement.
{"case": "Ge in place of Ga at the interface of InAs on GaSb(001)", "method": "The results below are calculated by density functional theory, and not measured. Each follows the name of its functional. The learned potential PET-MAD relaxed 54 starting structures. From its lowest and displacements of the best, r²SCAN in our DFT code (PAW, 500 eV, Gaussian smearing of 0.1 eV) relaxed 12 to 0.02 eV/Å on a shifted 3×3 k-mesh, and gave the listed sites' values on 7×7. The cell keeps the clean superlattice's size. HSE06, also in our DFT code, ran on the whole cell at r²SCAN's structures. Its value is its difference from r²SCAN on 2×2, added to r²SCAN's. Taking that on 2×2 with another shift instead moves the energies and shifts that are given by up to 0.01 eV. Band edges are the bulk crystal's in the same functional, placed in the cell by the potential at its atoms. A site has spin only where a moment is given. Nothing has spin–orbit coupling.", "check_against_measurements": "Eight partition energies, of B, P and As between Si or Ge and SiGe and of Be and Zn at junctions on GaAs and InP, were compared with values worked out from measured concentrations, after scaling to the measured alloy where that differed. r²SCAN had the preferred side right in all eight and missed them by 0.05 eV (root mean square), and HSE06 by 0.07 eV, against 0.12 eV for guessing no preference. Arsenic was tested only against Ge, and the values on Si are means over two ordered alloys, of which that with 25% Ge gave P no preference. No measurement tested the segregation energies to the interface itself, the shifts, the offsets, any interstitial, any other dopant or host, or any other sort of junction.", "numerical_checks": "In 13 cases at such junctions, r²SCAN single points in VASP came within 0.02 eV of our DFT code's for one segregation energy each and any shift, and a finer k-mesh moved those by up to 0.02 eV. A longer search found no lower site for that energy. In eight more, with Li, Na, Cu, Br, Tl, Pb, Sc and Cd, r²SCAN in VASP came within 0.03 eV.", "limits": "This is one ordered interface at 0 K, with one dopant atom in each cell. It has no steps, dislocations, vacancies, clusters or second phases, which can dominate a real sample, and nothing tests whether so much of the dopant would dissolve.", "interface": "Calculated figures here are r²SCAN's, unless another method is named. The cell is a coherent (001) superlattice of 32 Å of GaSb and 29 Å of InAs, in the zinc-blende structure, at r²SCAN's lattice constant of GaSb (a = 6.132 Å). The InAs is stretched by 0.4% in the plane. Both interfaces have In–Sb bonds. In r²SCAN the clean cell has no gap on a k-mesh through Γ, so a small shift of the bands can move charge between the layers. The atoms and the period were relaxed in r²SCAN from the ideal lattice's sites. No intermixed or stepped interface was tried, and there are no dislocations.", "definitions": "The segregation energy is that of the cell with Ge on the lowest site found at the interface, less that with it on the lowest found in one side's interior, both in place of Ga. It is negative where the dopant prefers the interface, which reaches from about 5.7 Å under the boundary to 3.2 Å over it. The boundary is the height at which GaSb, below, meets InAs. The energies in sites count from that lowest site at the interface. Every cell is neutral and has one dopant, so in an interior too the dopants form a sheet. Its carriers can pass to the other side, 1 to 2 nm away, so that reference isn't a bulk crystal's at a set Fermi level. The shift is the rise that the dopant gives to the bands of InAs against those of GaSb, from the electrostatic potential at each side's deep atoms, followed along its slope to the boundary. Only one of the cell's two interfaces is doped. An offset is the edge of InAs less that of GaSb. It wasn't tried in place of Sb, In or As or as an interstitial, where it may lie lower.", "warnings": ["There is no value at a lower density, so how far the results are from a lone dopant's is untested."], "dopant_density_in_1e14_per_cm2": 1.33, "segregation_energy_eV": {"from the interior of GaSb": {"r2SCAN": -0.02, "HSE06": -0.02}}, "band_offset_shift_eV": {"r2SCAN": null, "HSE06": null}, "lowest_site_at_the_interface": {"relaxed_in": "r2SCAN", "place": "the second atomic layer of GaSb", "sort": "in place of Ga", "height_over_the_boundary_A": -2.4, "neighbours": "4 Sb at 2.71 to 2.72 Å", "replaces_atom": 77}, "band_offsets_eV": {"r2SCAN": {"clean": {"valence": -0.4, "conduction": -0.77}}, "HSE06": {"clean": {"valence": -0.42, "conduction": -0.87}}}, "sites": [{"relaxed_in": "r2SCAN", "place": "the interior of GaSb", "sort": "in place of Ga", "height_over_the_boundary_A": -17.7, "neighbours": "4 Sb at 2.73 Å", "replaces_atom": 37, "counts_as_the_interface": false, "energy_eV": {"r2SCAN": 0.02, "HSE06": 0.02}}, {"relaxed_in": "r2SCAN", "place": "the eighth atomic layer of GaSb", "sort": "in place of Ga", "height_over_the_boundary_A": -11.6, "neighbours": "4 Sb at 2.73 Å", "replaces_atom": 53, "counts_as_the_interface": false, "energy_eV": {"r2SCAN": 0.02}}, {"relaxed_in": "r2SCAN", "place": "the fourth atomic layer of GaSb", "sort": "in place of Ga", "height_over_the_boundary_A": -5.5, "neighbours": "4 Sb at 2.73 Å", "replaces_atom": 69, "counts_as_the_interface": true, "energy_eV": {"r2SCAN": 0.02, "HSE06": 0.02}, "band_offset_shift_eV": {"r2SCAN": null, "HSE06": null}}, {"relaxed_in": "r2SCAN", "place": "the second atomic layer of GaSb", "sort": "in place of Ga", "height_over_the_boundary_A": -2.4, "neighbours": "4 Sb at 2.71 to 2.72 Å", "replaces_atom": 77, "counts_as_the_interface": true, "energy_eV": {"r2SCAN": 0.0, "HSE06": 0.0}, "band_offset_shift_eV": {"r2SCAN": null, "HSE06": null}}], "change_in_an_electrons_potential_energy": {"about": "In r²SCAN, with the dopant on that lowest site: the median over the other atoms in slices of 4 Å, against the deep atoms of GaSb.", "height_over_the_boundary_A": [-30, -26, -22, -18, -14, -10, -6, -2, 2, 6, 10, 14, 18, 22, 26, 28], "eV": [0.08, 0.06, 0.04, 0.01, -0.02, -0.06, -0.13, -0.15, -0.07, 0.01, 0.05, 0.09, 0.1, 0.11, 0.1, 0.1]}, "why_null": ["For r²SCAN's shift, HSE06's shift and a shift in sites: the doped cell has a partly filled band or bent bands, so that the shift depends on where it's read."], "structures": {"about": "Cartesian positions in Å, both relaxed in r²SCAN. The doped one has the lowest site at the interface, and began from PET-MAD's relaxed structure. Atoms count from 1.", "cell": [[8.672, 0.0, 0.0], [0.0, 8.672, 0.0], [0.0, 0.0, 61.5355]], "boundary_z": 32.34, "clean": ["Sb -0.001 2.169 0.822", "Sb -0.002 6.504 0.822", "Sb 4.335 2.169 0.822", "Sb 4.335 6.505 0.823", "Ga -0.002 0.000 2.342", "Ga -0.001 4.337 2.342", "Ga 4.335 0.001 2.343", "Ga 4.334 4.337 2.342", "Sb 2.166 0.001 3.878", "Sb 2.167 4.337 3.879", "Sb 6.503 0.001 3.879", "Sb 6.503 4.337 3.878", "Ga 2.166 2.169 5.411", "Ga 2.167 6.505 5.411", "Ga 6.503 2.169 5.411", "Ga 6.502 6.505 5.411", "Sb -0.001 2.169 6.945", "Sb -0.001 6.505 6.944", "Sb 4.335 2.169 6.944", "Sb 4.335 6.505 6.945", "Ga -0.001 0.001 8.478", "Ga -0.001 4.337 8.478", "Ga 4.335 0.001 8.478", "Ga 4.335 4.337 8.478", "Sb 2.167 0.001 10.011", "Sb 2.167 4.337 10.012", "Sb 6.503 0.001 10.012", "Sb 6.503 4.337 10.011", "Ga 2.167 2.169 11.545", "Ga 2.167 6.505 11.545", "Ga 6.503 2.169 11.545", "Ga 6.503 6.505 11.545", "Sb -0.001 2.169 13.078", "Sb -0.001 6.505 13.078", "Sb 4.335 2.169 13.078", "Sb 4.335 6.505 13.078", "Ga -0.001 0.001 14.612", "Ga -0.001 4.337 14.612", "Ga 4.335 0.001 14.612", "Ga 4.335 4.337 14.612", "Sb 2.167 0.001 16.145", "Sb 2.167 4.337 16.145", "Sb 6.503 0.001 16.145", "Sb 6.503 4.336 16.145", "Ga 2.167 2.169 17.678", "Ga 2.167 6.505 17.678", "Ga 6.503 2.168 17.679", "Ga 6.503 6.504 17.678", "Sb 0.000 2.168 19.212", "Sb -0.001 6.504 19.212", "Sb 4.335 2.168 19.212", "Sb 4.335 6.504 19.212", "Ga 0.000 0.000 20.745", "Ga 0.000 4.336 20.745", "Ga 4.336 0.000 20.745", "Ga 4.336 4.336 20.745", "Sb 2.168 0.000 22.279", "Sb 2.168 4.336 22.279", "Sb 6.504 0.000 22.279", "Sb 6.504 4.336 22.279", "Ga 2.168 2.168 23.812", "Ga 2.168 6.504 23.812", "Ga 6.504 2.168 23.812", "Ga 6.504 6.504 23.812", "Sb 0.000 2.168 25.345", "Sb 0.000 6.504 25.345", "Sb 4.336 2.168 25.345", "Sb 4.336 6.504 25.345", "Ga 0.000 0.000 26.879", "Ga 0.000 4.336 26.879", "Ga 4.336 0.000 26.879", "Ga 4.336 4.336 26.879", "Sb 2.168 0.000 28.411", "Sb 2.168 4.336 28.412", "Sb 6.504 0.000 28.412", "Sb 6.504 4.336 28.412", "Ga 2.168 2.168 29.947", "Ga 2.168 6.504 29.948", "Ga 6.504 2.168 29.948", "Ga 6.504 6.504 29.948", "Sb 0.000 2.168 31.468", "Sb 0.000 6.504 31.467", "Sb 4.336 2.168 31.467", "Sb 4.336 6.504 31.468", "In 0.000 0.000 33.227", "In 0.000 4.336 33.226", "In 4.336 0.000 33.226", "In 4.335 4.336 33.227", "As 2.168 0.000 34.748", "As 2.167 4.336 34.749", "As 6.504 0.000 34.748", "As 6.504 4.336 34.748", "In 2.168 2.168 36.273", "In 2.168 6.504 36.273", "In 6.504 2.168 36.272", "In 6.503 6.504 36.273", "As -0.001 2.168 37.792", "As 0.000 6.504 37.792", "As 4.336 2.167 37.792", "As 4.336 6.504 37.792", "In 0.000 0.000 39.313", "In -0.001 4.336 39.313", "In 4.336 0.000 39.313", "In 4.336 4.335 39.313", "As 2.168 0.000 40.833", "As 2.168 4.335 40.833", "As 6.504 0.000 40.833", "As 6.503 4.336 40.833", "In 2.168 2.168 42.353", "In 2.168 6.503 42.353", "In 6.504 2.168 42.353", "In 6.504 6.504 42.353", "As 0.000 2.167 43.873", "As 0.000 6.503 43.873", "As 4.336 2.168 43.873", "As 4.336 6.504 43.873", "In 0.000 -0.001 45.393", "In 0.000 4.335 45.392", "In 4.336 0.000 45.393", "In 4.336 4.336 45.393", "As 2.168 0.000 46.912", "As 2.168 4.336 46.913", "As 6.504 0.000 46.913", "As 6.504 4.335 46.912", "In 2.168 2.168 48.432", "In 2.168 6.504 48.433", "In 6.504 2.168 48.433", "In 6.504 6.503 48.432", "As 0.000 2.167 49.952", "As -0.001 6.504 49.952", "As 4.336 2.168 49.952", "As 4.336 6.504 49.953", "In 0.000 -0.001 51.473", "In 0.000 4.336 51.472", "In 4.336 0.000 51.472", "In 4.335 4.336 51.473", "As 2.168 0.000 52.992", "As 2.167 4.336 52.993", "As 6.503 0.000 52.992", "As 6.504 4.336 52.992", "In 2.167 2.167 54.512", "In 2.168 6.504 54.512", "In 6.504 2.168 54.512", "In 6.503 6.504 54.512", "As -0.001 2.168 56.033", "As -0.001 6.504 56.033", "As 4.335 2.168 56.033", "As 4.335 6.504 56.033", "In -0.001 -0.001 57.552", "In -0.001 4.336 57.552", "In 4.335 0.000 57.552", "In 4.334 4.336 57.552", "As 2.167 0.000 59.077", "As 2.167 4.336 59.078", "As 6.503 0.000 59.077", "As 6.503 4.336 59.076", "In 2.167 2.168 60.599", "In 2.167 6.504 60.599", "In 6.503 2.168 60.599", "In 6.502 6.503 60.598"], "doped": ["Sb -0.003 2.181 0.878", "Sb -0.003 6.517 0.878", "Sb 4.333 2.181 0.878", "Sb 4.333 6.517 0.878", "Ga -0.002 0.013 2.396", "Ga -0.002 4.349 2.396", "Ga 4.334 0.013 2.396", "Ga 4.334 4.349 2.396", "Sb 2.166 0.013 3.930", "Sb 2.166 4.349 3.930", "Sb 6.502 0.013 3.930", "Sb 6.502 4.349 3.930", "Ga 2.166 2.181 5.461", "Ga 2.166 6.517 5.461", "Ga 6.502 2.181 5.461", "Ga 6.502 6.517 5.461", "Sb -0.002 2.181 6.993", "Sb -0.002 6.517 6.994", "Sb 4.334 2.181 6.993", "Sb 4.334 6.517 6.994", "Ga -0.002 0.013 8.525", "Ga -0.002 4.349 8.525", "Ga 4.334 0.013 8.525", "Ga 4.334 4.349 8.525", "Sb 2.166 0.014 10.058", "Sb 2.166 4.349 10.058", "Sb 6.502 0.014 10.057", "Sb 6.502 4.349 10.057", "Ga 2.166 2.181 11.590", "Ga 2.166 6.517 11.588", "Ga 6.502 2.181 11.589", "Ga 6.502 6.517 11.586", "Sb -0.002 2.181 13.122", "Sb -0.003 6.517 13.119", "Sb 4.335 2.181 13.122", "Sb 4.335 6.517 13.119", "Ga -0.003 0.012 14.652", "Ga -0.003 4.351 14.652", "Ga 4.335 0.012 14.652", "Ga 4.335 4.351 14.652", "Sb 2.166 0.011 16.182", "Sb 2.166 4.352 16.182", "Sb 6.502 0.012 16.186", "Sb 6.502 4.350 16.186", "Ga 2.166 2.181 17.706", "Ga 2.166 6.517 17.717", "Ga 6.502 2.181 17.716", "Ga 6.502 6.517 17.720", "Sb 0.003 2.181 19.242", "Sb -0.001 6.517 19.252", "Sb 4.330 2.182 19.242", "Sb 4.333 6.517 19.252", "Ga 0.001 0.018 20.778", "Ga 0.001 4.344 20.778", "Ga 4.331 0.018 20.778", "Ga 4.332 4.345 20.779", "Sb 2.166 0.013 22.317", "Sb 2.166 4.350 22.318", "Sb 6.502 0.020 22.303", "Sb 6.503 4.342 22.304", "Ga 2.166 2.181 23.849", "Ga 2.166 6.517 23.853", "Ga 6.502 2.181 23.845", "Ga 6.502 6.518 23.822", "Sb -0.002 2.181 25.385", "Sb -0.012 6.518 25.371", "Sb 4.334 2.181 25.385", "Sb 4.345 6.518 25.370", "Ga -0.012 0.007 26.909", "Ga -0.012 4.356 26.908", "Ga 4.345 0.007 26.908", "Ga 4.344 4.357 26.908", "Sb 2.166 -0.042 28.424", "Sb 2.166 4.406 28.423", "Sb 6.502 0.008 28.458", "Sb 6.502 4.356 28.457", "Ge 2.162 2.182 29.997", "Ga 2.162 6.517 30.025", "Ga 6.498 2.182 29.981", "Ga 6.499 6.517 30.003", "Sb -0.058 2.181 31.557", "Sb -0.010 6.516 31.530", "Sb 4.382 2.180 31.556", "Sb 4.335 6.518 31.529", "In -0.012 0.002 33.306", "In -0.010 4.358 33.308", "In 4.338 0.002 33.308", "In 4.338 4.359 33.306", "As 2.162 0.014 34.815", "As 2.164 4.349 34.816", "As 6.499 0.003 34.833", "As 6.499 4.359 34.831", "In 2.161 2.181 36.347", "In 2.160 6.517 36.350", "In 6.497 2.181 36.343", "In 6.495 6.516 36.372", "As -0.008 2.181 37.863", "As 0.000 6.517 37.876", "As 4.329 2.181 37.863", "As 4.320 6.518 37.876", "In -0.002 0.015 39.391", "In -0.002 4.346 39.391", "In 4.324 0.016 39.391", "In 4.325 4.347 39.391", "As 2.161 0.017 40.913", "As 2.162 4.345 40.913", "As 6.497 0.014 40.903", "As 6.498 4.348 40.903", "In 2.162 2.181 42.436", "In 2.162 6.517 42.428", "In 6.498 2.181 42.425", "In 6.498 6.517 42.423", "As -0.008 2.181 43.948", "As -0.007 6.517 43.943", "As 4.333 2.181 43.947", "As 4.332 6.517 43.943", "In -0.007 0.012 45.465", "In -0.007 4.350 45.465", "In 4.332 0.012 45.465", "In 4.332 4.350 45.465", "As 2.163 0.013 46.981", "As 2.163 4.349 46.981", "As 6.499 0.012 46.984", "As 6.499 4.350 46.984", "In 2.163 2.181 48.500", "In 2.163 6.517 48.501", "In 6.499 2.181 48.502", "In 6.499 6.517 48.503", "As -0.004 2.181 50.019", "As -0.004 6.517 50.020", "As 4.331 2.181 50.019", "As 4.331 6.517 50.020", "In -0.004 0.013 51.538", "In -0.004 4.349 51.538", "In 4.331 0.013 51.538", "In 4.331 4.349 51.538", "As 2.164 0.013 53.057", "As 2.164 4.349 53.057", "As 6.500 0.013 53.057", "As 6.500 4.349 53.057", "In 2.164 2.181 54.575", "In 2.164 6.517 54.575", "In 6.500 2.181 54.575", "In 6.500 6.517 54.575", "As -0.004 2.181 56.095", "As -0.004 6.517 56.095", "As 4.333 2.181 56.095", "As 4.333 6.517 56.095", "In -0.003 0.013 57.612", "In -0.003 4.349 57.612", "In 4.333 0.013 57.612", "In 4.333 4.349 57.612", "As 2.165 0.013 59.136", "As 2.165 4.349 59.136", "As 6.501 0.013 59.136", "As 6.501 4.349 59.136", "In 2.165 2.181 60.656", "In 2.165 6.517 60.656", "In 6.501 2.181 60.656", "In 6.501 6.517 60.656"]}, "run_times": ["r²SCAN relaxation in our DFT code, 13 runs (160 atoms): 403 to 874 s each on 16 vCPUs (AMD EPYC, Intel Xeon).", "search of the dopant's sites with the learned potential PET-MAD (160 atoms): 162 s on 16 vCPUs (AMD EPYC).", "r²SCAN single point in our DFT code, 4 runs (160 atoms): 283 to 319 s each on 32 vCPUs (AMD EPYC).", "r²SCAN single point in our DFT code, 5 runs (160 atoms): 442 to 949 s each on 60 vCPUs (Intel Xeon).", "HSE06 single point in our DFT code, 8 runs (160 atoms): 180 to 508 s each on 60 vCPUs (Intel Xeon).", "r²SCAN single point in our DFT code, 8 runs (160 atoms): 92 to 139 s each on 16 vCPUs (AMD EPYC).", "r²SCAN band edges of a bulk crystal in our DFT code, 4 runs (2 atoms): 5 to 9 s each on 16 vCPUs (AMD EPYC).", "HSE06 band edges of a bulk crystal in our DFT code, 2 runs (2 atoms): 11 to 12 s each on 16 vCPUs (AMD EPYC)."]}